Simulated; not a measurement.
{"formula": "Ti6PdBi", "space_group": "Pm-3", "property": "magnetic moments under pressure", "method": {"name": "r²SCAN, from cells of slightly less and more volume with the shape and atoms relaxed, at 0 K", "program": "dft", "known_error": "In our tests of r²SCAN on three strongly magnetic metals, the net moment's fall with pressure was within 12% of the measured one in two of them, but three times too small in YFe₂, and in 29 crystals whose d ln m/d ln V was 1 or more, another meta-GGA found no magnetic order in half, and typically differed by a factor of two in the rest."}, "notes": ["The values leave out spin–orbit coupling."], "caution": "The crystal's structure or ground state is in some doubt; see the notes after the results.", "values": {"log_moment_slope_with_log_volume": 12.2, "hydrostatic_bulk_modulus_GPa": 115}, "structure": {"cell": {"a": 5.168}, "sites": [["Ti", "6f", 0.2385, 0, 0.5], ["Pd", "1a", 0, 0, 0], ["Bi", "1b", 0.5, 0.5, 0.5]], "relaxed_in": "r²SCAN", "starting_structure": "a calculated one from the Open Quantum Materials Database"}, "ground_state": {"method": "r²SCAN", "program": "dft", "energy_above_hull_meV_per_atom": 18, "magnetic_order": "antiferromagnetic", "kind_of_order_is_decided_in_this_method": false}, "notes_on_the_results": {"notes": ["With 2% less and more volume (steps of 0.02 in ln V), and the shape and atoms relaxed, in the same magnetic order, the pressure changes by +2.42 and −2.19 GPa, which is a bulk modulus of 115 GPa.", "The integral of the spin density's size, which is 0.30 μB per atom, changes by −25.40% when squeezed and by +23.58% when stretched, so d ln m/d ln V is 12.25.", "The remaining notes are on the crystal's structure and ground state.", "The magnetic order is undecided, since the lowest states are too close to rank with confidence. Only some starts reach its moments, and DFT often gives such a metal moments that the real one lacks, so this one's may not be real."]}, "run_times": {"this_property": ["r²SCAN relaxation in a fixed cell, 5 runs (16 atoms, 7×7×7 k-mesh, spin-polarised): from 40 s (2 steps) to 89 s (3 steps) on 16 vCPUs (AMD EPYC), summing to 5.0 min."]}}